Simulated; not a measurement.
{"formula": "BaAu2Bi4", "space_group": "P4_2/mnm", "property": "Mössbauer parameters", "of": {"nucleus": "197Au"}, "method": {"name": "r²SCAN+rVV10", "program": "dft", "known_error": "Those of linear gold(I) were 11 to 38% too small, and those of square-planar gold(III) up to 1.9 mm/s off, most of all where the measured one is near zero."}, "notes": ["Spin–orbit coupling is left out, which can move the gradients at and beside Au and Bi. In our tests it moved some heavy elements' by next to nothing, and Bi's in Bi₂Se₃ by over half.", "Where the asymmetry is near 1, the signs and Vzz's axis say little.", "The line was fitted to shifts from −1.47 to +2.45 mm/s, so one outside that range may be further off."], "caution": "The crystal's structure or ground state is in some doubt; see the notes after the results.", "structure": {"cell": {"a": 9.472, "c": 4.59}, "sites": [["Ba", "2a", 0, 0, 0], ["Au", "4f", 0.2869, 0.2869, 0], ["Bi", "8i", 0.1866, 0.5808, 0]], "relaxed_in": "r²SCAN+rVV10", "starting_structure": "a calculated one from the Alexandria database"}, "values": {"sites": {"Au": {"isomer_shift_mm_per_s": null, "quadrupole_splitting_mm_per_s": -0.17, "Vzz_1e21_V_per_m2": -1.4, "asymmetry": 0.9, "Vzz_axis": "along c"}}}, "ground_state": {"method": "r²SCAN+rVV10", "program": "dft", "energy_above_hull_meV_per_atom": 68, "magnetic_order": "none"}, "notes_on_the_results": {"notes": ["The parameters are for atoms at rest. Velocities are for the γ ray of 77.3 keV. The splitting has the sign of eQVzz, for the ground level's tabulated quadrupole moment Q of +547 mb (Stone, IAEA, INDC(NDS)-0833, 2021).", "At Au the isomer shift comes out as +2.73 mm/s.", "At Au, a coarser mesh of k-points changes the quadrupole splitting by 0.03 mm/s.", "By Löwdin's projections in the DFT code, Au's d orbitals hold 9.67 electrons, and dxy + dx²−y² − (dxz + dyz)/2 − dz² is −0.01, with z along the axis of Vzz. These counts move charge from anions to cations, so they compare only between sites with like neighbours, and to about 0.03 electron. A positive imbalance makes Vzz more positive, but uneven p orbitals, which aren't counted, often outweigh it.", "The isomer shift is against a source in Pt, from the density at the nucleus by a straight line that is fitted to the measured shifts of 12 sites. It misses those by nearly a fifth of their range, so the shift isn't given as a value.", "The remaining notes are on the crystal's structure and ground state.", "Learned potentials relaxed some other structures of this formula and put them higher, and DFT didn't calculate them, so one may still be lower."]}, "run_times": {"this_property": ["r²SCAN+rVV10 single point with electric field gradients (14 atoms, 448 k-points): 39 s on 4 vCPUs (Intel Xeon).", "r²SCAN+rVV10 single point with electric field gradients on a coarser k-mesh as a check (14 atoms, 216 k-points): 37 s on 4 vCPUs (Intel Xeon).", "r²SCAN+rVV10 single point (14 atoms, 216 k-points): 11 s on 16 vCPUs (AMD EPYC).", "Together these used 8.0 vCPU-minutes."]}}